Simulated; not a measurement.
{"material": "amorphous As₃₆Ge₅Se₅₉", "nominal_atomic_percent": {"As": 36.0, "Ge": 5.0, "Se": 59.0}, "how_its_cells_were_made": "A learned potential (a NEP) cooled 6 melts of about 100 atoms (starting temperature 1200 K) at 0.7 K/ps, under 0.3 GPa, and another, PET-MAD, annealed them. VASP, in r²SCAN+rVV10 without spin, then relaxed each glass's atoms and volume at 0 K. The melts were cooled under a load, which was chosen to bring six trial glasses near their measured densities. So fast a quench leaves more disorder than a real glass has, and the composition may really crystallise or unmix.", "cell": "Number 4 of 6. One cell's values scatter about the glass's.", "atoms_in_the_cell": {"As": 36, "Ge": 5, "Se": 59}, "structure": {"method": "A learned potential's quench, last relaxed in r²SCAN+rVV10 by our DFT code.", "cubic_cell_side_angstrom": 14.492, "positions_angstrom": {"As": [[9.24, 10.26, 11.96], [3.92, 11.07, 3.32], [10.48, 3.9, 3.93], [12.58, 9.51, 13.06], [6.47, 6.27, 11.59], [10.2, 0.28, 11.88], [6.5, 2.05, 4.82], [14.33, 11.57, 6.17], [3.68, 7.68, 2.74], [12.63, 3.96, 11.46], [7.32, 8.25, 14.05], [6.43, 12.49, 9.77], [4.12, 13.26, 9.17], [7.2, 11.67, 7.54], [12.13, 3.02, 0.26], [4.52, 9.04, 9.66], [9.55, 9.17, 2.31], [13.03, 4.04, 6.16], [3.63, 1.24, 11.47], [4.22, 4.38, 6.71], [0.14, 0.07, 7.77], [9.29, 11.69, 1.98], [11.0, 13.41, 8.72], [8.63, 8.81, 9.98], [9.53, 2.59, 12.57], [7.47, 4.33, 5.43], [3.67, 10.79, 6.63], [1.08, 9.77, 14.4], [14.15, 5.36, 13.54], [1.77, 5.18, 1.56], [0.02, 0.53, 1.0], [9.62, 1.41, 6.6], [13.11, 7.52, 5.54], [1.32, 6.34, 7.56], [10.01, 5.76, 10.83], [3.16, 6.03, 10.45]], "Ge": [[4.22, 10.75, 0.89], [6.78, 0.44, 13.43], [0.42, 1.28, 12.34], [6.19, 13.3, 2.01], [11.39, 10.3, 4.65]], "Se": [[9.34, 9.15, 4.71], [0.27, 12.24, 8.47], [13.11, 6.68, 0.79], [7.21, 1.3, 7.0], [9.69, 8.43, 13.48], [4.05, 5.33, 2.17], [11.25, 12.22, 3.24], [1.92, 5.95, 13.7], [8.62, 13.46, 13.06], [4.21, 2.36, 5.37], [9.15, 10.52, 8.34], [5.98, 10.52, 10.97], [7.86, 5.05, 10.03], [11.47, 11.04, 11.52], [4.04, 13.49, 2.93], [4.74, 13.95, 12.68], [1.5, 2.06, 14.3], [6.28, 11.76, 0.16], [1.68, 10.47, 3.2], [4.19, 13.13, 6.76], [9.87, 2.17, 0.45], [4.64, 1.12, 9.29], [1.76, 14.21, 11.16], [3.39, 8.17, 11.6], [13.06, 2.03, 2.25], [0.13, 2.92, 10.64], [0.79, 8.28, 6.25], [12.14, 10.74, 6.85], [11.11, 3.98, 9.58], [13.03, 8.95, 3.59], [6.7, 1.0, 1.25], [11.22, 5.22, 0.76], [7.3, 8.45, 1.98], [1.32, 7.37, 2.48], [10.63, 7.63, 9.4], [10.67, 4.65, 6.21], [9.69, 1.59, 4.21], [0.25, 9.4, 12.06], [5.84, 9.72, 7.16], [4.67, 6.81, 8.68], [8.45, 5.03, 3.36], [4.7, 4.64, 11.64], [4.24, 8.4, 0.48], [2.52, 11.65, 14.0], [5.6, 5.79, 5.34], [2.7, 10.36, 8.87], [13.2, 0.09, 13.48], [13.65, 5.41, 8.06], [14.01, 13.89, 5.54], [12.57, 0.76, 8.83], [7.66, 12.38, 3.63], [10.15, 13.55, 6.48], [7.29, 5.84, 13.82], [13.45, 10.8, 0.44], [13.41, 6.27, 11.45], [13.68, 5.48, 4.35], [2.09, 4.94, 5.75], [7.18, 2.45, 12.27], [9.23, 0.28, 9.67]]}}, "density": {"method": "The volume that VASP's r²SCAN+rVV10 gave after the learned potential's quench.", "known_error": "It was about 4% under the measured density in 32 chalcogenide glasses and films.", "g_per_cm3": 4.21}, "thermal_conductivity": {"method": "Calculated by the harmonic theory of Allen and Feldman, in r²SCAN+rVV10 without spin, by our plane-wave PAW DFT code. That relaxed the cell's atoms again at its volume, to 0.003 eV/Å, and found its force constants by perturbation theory, at 300 eV and Γ. They were interpolated to 4×4×4 wavevectors. The long-ranged forces of the Born charges are left out in this cell, where the filled and empty levels at that k-point, which may be a defect's, lie within 0.5 eV, and the levels there are smeared by 0.05 eV. A mode's diffusivity sums its couplings to the others by the heat flux, and we gave that sum's delta function a Gaussian's standard deviation of 0.39 meV, which is four spacings of the lower half of the modes. The modes have Bose–Einstein statistics, and the structure is frozen at every temperature. Anharmonicity, the long free paths of sound waves, any electrons' heat and a film's interfaces are left out.", "known_error": "It usually reads low, and it failed its check on changes. For about 35 chalcogenide glasses and films at room temperature, it gave a median of about 0.75 of the measured value, and 0.6 to 1.15 for eight in ten. Most bulk selenides read about 0.7, as did Ge₂Sb₂Te₅, the best-measured film, while one laboratory's films and two Te-rich glasses mostly read high. It followed the changes among bulk Ge–Ga–Se glasses, but among like tellurides it did worse than assuming none. Other temperatures are unchecked, and many such glasses soften or crystallise below 600 K.", "at_300_k_w_per_m_k": 0.127, "along_x_y_and_z_at_300_k_w_per_m_k": [0.185, 0.102, 0.095], "by_temperature_w_per_m_k": {"100 K": 0.114, "150 K": 0.121, "200 K": 0.125, "250 K": 0.126, "300 K": 0.127, "400 K": 0.128, "500 K": 0.129, "600 K": 0.129}}, "run_times": ["r²SCAN+rVV10 relaxation, perturbation theory and Allen–Feldman sums in our DFT code (100 atoms): 895 s on 16 vCPUs (AMD EPYC)."]}